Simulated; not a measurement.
{"formula": "C16H8S3", "space_group": "Pmn2_1", "property": "orbital make-up of the electronic states", "method": {"name": "r²SCAN+rVV10, with Löwdin's projections of the states", "program": "our DFT code", "known_error": "In our tests on 61 crystals, our DFT code and VASP agreed within 0.05 eV on a centre and 1 point on a share nine times in ten, but another choice of orbitals often changes a share by 10 to 60% of itself, and typically moves a centre by 0.1 eV, or by 0.3 for an early metal's d and 0.7 for a metal's p."}, "notes": ["Our DFT code projects the states on free atoms' orbitals, made orthogonal by Löwdin's method, and our own script averages over energy, so counts and shares are approximate.", "A shell's centre is the mean energy of the middle 80% of its filled states, over all its element's atoms, and its marks are the means around their 10% and 90% points. Its count includes its share of the bonds, so a formally empty shell has one too.", "Energies are from the valence-band top, and states are counted down to −12 eV, or −17 for C 2p and S 3p. A shell may have gaps between its marks, so its centre is a mean and needn't be a level. Weight in a distant band can pull a mark far out, and the centre too.", "The shares of the highest filled and the lowest empty state are means over any states that are degenerate with them. Those within 0.3 eV can differ, since a flatter band nearby can outweigh that state.", "The rest of the states lies in shells that aren't named, such as most elements' outer s, or in no orbital, as between the atoms.", "The remaining notes are on the crystal's structure and ground state.", "In a crystal of molecules, the gap in r²SCAN+rVV10 was typically 35 to 45% narrower than by G₀W₀ in our tests."], "structure": {"cell": {"a": 25.529, "b": 6.027, "c": 3.849}, "sites": [["C", "4b", 0.0283, 0.2242, 0], ["C", "4b", 0.0491, 0.0247, 0.1407], ["C", "4b", 0.0624, 0.3853, 0.8718], ["C", "4b", 0.1021, 0.98, 0.1508], ["C", "4b", 0.1157, 0.3412, 0.8817], ["C", "4b", 0.1363, 0.1394, 0.0157], ["C", "4b", 0.192, 0.1295, 0.9828], ["C", "4b", 0.2125, 0.3139, 0.8327], ["H", "4b", 0.0473, 0.5382, 0.7621], ["H", "4b", 0.1172, 0.8256, 0.2553], ["H", "4b", 0.2155, -0.0103, 0.0662], ["H", "4b", 0.2531, 0.349, 0.7739], ["S", "2a", 0, 0.8444, 0.2809], ["S", "4b", 0.1658, 0.5101, 0.7282]], "relaxed_in": "r²SCAN+rVV10", "starting_structure": "a measured one from the Crystallography Open Database"}, "values": {"filled_shells": {"C 2p": {"electrons_per_atom": 3.1, "centre_eV": null, "lower_mark_eV": null, "upper_mark_eV": -1.7}, "H 1s": {"electrons_per_atom": 0.7, "centre_eV": -6.9, "lower_mark_eV": -10.3, "upper_mark_eV": -4.0}, "S 3p": {"electrons_per_atom": 4.0, "centre_eV": -4.14, "lower_mark_eV": -8.8, "upper_mark_eV": -0.9}}, "shares_within_0.3_eV_of_the_valence_band_top_percent": {"C 2p": 67, "S 3p": 32, "the rest": 1}, "shares_within_0.3_eV_of_the_conduction_band_bottom_percent": {"C 2p": 89, "S 3p": 5, "the rest": 5}, "shares_of_the_highest_filled_state_percent": {"C 2p": 89, "S 3p": 10, "the rest": 1}, "shares_of_the_lowest_empty_state_percent": {"C 2p": 89, "S 3p": 5, "the rest": 6}}, "ground_state": {"method": "r²SCAN+rVV10", "program": "our DFT code", "energy_above_hull_meV_per_atom": 166, "magnetic_order": "none"}, "notes_on_the_results": {"notes": ["Part of C 2p lies far down, among the s bands, which pull its lower mark down to −12.6 eV, and can pull its centre too, which comes out at −6.08 eV, so neither is given as a value."]}, "run_times": {"this_property": ["Our DFT code, r²SCAN+rVV10 single point with density of states (54 atoms, 84 k-points, 405-point k-mesh for the density of states): 2.6 min on 16 vCPUs (Intel Xeon)."]}}